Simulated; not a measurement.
{"subject": "A step of wet etching: the Ge–N bond of GeF₃–NH₂, attacked in water by H₃O⁺ (hydrolysis), with 3 further water molecules", "context": "The cluster is a free molecule that stands for one site of the oxidised surface of a nitride of Ge, with no lattice to hold it. The etchant is met in acid baths. Clusters and etchants are crossed systematically, so this needn't be a workable etch, and one step's rate isn't a film's etch rate.", "cluster_smiles": "[F][Ge:1]([F])([F])[NH2:2]", "etchant_smiles": "[OH3+:3]", "numbered_atoms": "1 is the centre, 2 leaves it, and 3 or an atom like it attacks. Protons on N, O, S and halogens are free to move, so the names are of the starting forms.", "total_charge": 1, "method": {"search": "A learned potential (OrbMol-v2), with a correction for the solvent that we fitted to DFT, searched at random for the complexes, intermediates and saddles, with protons passing directly or by way of the other molecules. It kept only paths on which the named etchant breaks the named bond, though a water may bind the centre too, and which leave the cluster's other bonds whole. So an attack by another of the molecules, on another bond or on a capping group may be faster. Most of that search ran on a quicker network that we taught to copy the potential, which then refined the lowest. All structures are closed shells, so no path by way of radicals, or of the solid's own electrons and holes, was searched.", "structures_and_vibrations": "B3LYP-D4 in PySCF, in a C-PCM continuum of water with SMD's radii (but at least 2 Å for metals), then converged the lowest candidates, followed each saddle downhill to both its ends by relaxations in short steps, and gave the vibrations, by differences of its forces. Its basis is def2-SVP on H to F, and def2-TZVP on heavier atoms without the main groups' f functions, with diffuse functions on N, chalcogens and halogens. Every structure, vibration and energy here is from DFT or beyond. ", "energies": "Final energies are single points by PySCF, in the def2-TZVPD basis with density fitting, in SMD's continuum of water at 25 °C, with SMD18's radii for Br and I and at least 2 Å for each metal. Elements past Kr have def2's scalar-relativistic core potentials, and there is no other relativity, no spin–orbit coupling and no counterpoise correction. The second continuum is C-PCM, with 1.2 times the van der Waals radii (1.32 Å for H, and at least 2.4 Å for metals) and no surface tensions. The values in a vacuum are on the same structures. There most ions with two or more negative charges don't bind their last electrons, which only the basis holds in. CCSD(T) is a composite estimate of its basis limit in a vacuum, with ωB97M-V's solvation energy added: Hartree–Fock in quadruple zeta, MP2's correlation extrapolated from triple and quadruple zeta (both by PySCF), and Psi4's DLPNO-CCSD(T) less its local MP2 in triple zeta, with its normal cut-offs, but for a tight one on pairs and looser ones on triples. The bases are jun-cc-pV(n+d)Z for H, B to F and Al to Cl, cc-pwCVnZ for the d block, and aug-cc-pwCVnZ less its highest diffuse shell for the heavier p block, with core potentials from Cu on. The d block's outer cores and the heavier p block's d shells are correlated, and other cores are frozen. On 14 small reactions of ours, the local approximation was 0.014 eV (0.6% of their mean size) from canonical CCSD(T) on average, and at most 0.04 eV (3%), and bound every complex a little too weakly.", "charges_and_bond_orders": "Charges, Wiberg's bond orders (both in intrinsic atomic orbitals) and frontier levels are ωB97M-V's in SMD. Atoms are numbered by their lines in that point's own structure, and angles are in degrees.", "free_energies": "A free energy adds to each method's energy the zero-point and thermal terms of a rigid rotor and harmonic oscillator, with Grimme's free-rotor entropy for soft modes, at 1 mol/L. Each state is the lowest arrangement that was found for it, with no symmetry number or entropy of conformers, so values are for one bond. Changes of conformer and of hydrogen bonds, the moves of protons away from an intermediate's centre or within the reactants' and products' complexes, and a metal's uptake of water are all taken to be fast.", "barriers_and_rates": "The barrier is the largest rise in free energy along the path, from the separate reactants, their complex, or any intermediate that is reached before that rise's top. B3LYP-D4, with estimated thermal terms, judges which minima off the path are so reached. But where such a minimum seemed deep enough to raise the barrier, and its way in lay within about 30 kJ/mol of that top, ωB97M-V at 25 °C settles it for all methods. Every method's barrier is along the path that is lowest by ωB97M-V, which needn't be its own lowest. Rates are Eyring's, with no tunnelling or recrossing. The continuum is that of pure water at 25 °C at every temperature, which is a rough stand-in for a hot or concentrated bath, and its own entropy is counted in the energy. Bringing molecules together costs a gas's entropy here, so a barrier from the separate reactants probably grows too fast with temperature, by roughly 15 kJ/mol in 100 K, and these rates give no reliable activation energy."}, "known_errors": "These calculations missed their check against measurements, in every method. On 31 measured rates of molecules in water, ωB97M-V's barriers are 13 kJ/mol (17%) off on average, which is over a hundredfold in rate. It orders 49 of 53 clearly different pairs of molecules' rates rightly, but its differences are about as far off as the measured ones are large. Against 19 etch rates of Si, Ge and their compounds, each taken as one site's barrier, it's 27 kJ/mol (30%) off, and orders only 16 of 21 clear pairs rightly, so it doesn't predict selectivities. Its 22 activation energies are 30 kJ/mol (51%) too low on average. No molecule tested an oxidation, fluoride's attack on Si, or any bond of Si or Ge but Si–O, and nothing tested HfO₂, ZrO₂, a low-k film or any III–V compound but AlN. Water's own path also runs in such a bath, so a barrier above water's doesn't mean that this etchant slows the step. In our own tests, three new searches in place of the one, with an earlier and less thorough way of following them up, moved 102 barriers by 4 kJ/mol (6%) on average, 13 of them by over 10, and by at most 26. Converging and vibrating the structures again in a triple-zeta basis on every atom moved 21 smaller cases' barriers by 1.2 kJ/mol (1.4%) on average, and by at most 4. The forces leave out the grid's response. Adding it, on a finer grid, moved 34 structures' free energies by 0.3 kJ/mol on average (0.4% of a typical barrier), and by at most 3.", "separate_reactants": {"about": "The zero of every level is the cluster alone at 1 mol/L, and the etchant together with its waters at 1 mol/L, each in the continuum.", "cluster": {"centre": "Ge2", "centre's_charge": 1.94, "centre's_neighbours": [{"atoms": "Ge2–N1", "group": "NH₂, which leaves", "length_ang": 1.785, "bond_order": 0.96, "charge": -0.97, "hydrogen_bonds_accepted": 0}, {"atoms": "Ge2–F3", "group": "F", "length_ang": 1.741, "bond_order": 0.66, "charge": -0.56, "hydrogen_bonds_accepted": 0, "angle_from_the_leaving_atom": 112}, {"atoms": "Ge2–F4", "group": "F", "length_ang": 1.741, "bond_order": 0.66, "charge": -0.56, "hydrogen_bonds_accepted": 0, "angle_from_the_leaving_atom": 112}, {"atoms": "Ge2–F5", "group": "F", "length_ang": 1.75, "bond_order": 0.65, "charge": -0.56, "hydrogen_bonds_accepted": 0, "angle_from_the_leaving_atom": 121}], "highest_filled_eV": -11.153, "lowest_empty_eV": 0.429}, "etchant_with_its_waters": {"molecules": "H₃O⁺ + 3 H₂O", "highest_filled_eV": -12.24, "imaginary_modes_counted_as_real_per_cm": ["30i"]}}, "mechanism": "associative: the centre takes a new group, and the bond breaks afterwards", "lowest_path_found": [{"point": "the reactants' complex", "molecules": "GeH₂NF₃ + H₃O⁺ + 3 H₂O", "free_energy_at_25_C_kJ_per_mol": {"ωB97M-V": 35.6, "PBE0-D3(BJ)": 29.0, "r²SCAN-D4": 29.9, "LC-ωPBE-D3(BJ)": 37.0, "CCSD(T)": 36.9, "ωB97M-V in C-PCM": 42.0}, "energy_without_thermal_terms_by_ωB97M-V_kJ_per_mol": -27.6, "centre": "Ge2", "centre's_charge": 1.95, "centre's_neighbours": [{"atoms": "Ge2–N5", "group": "NH₂, which leaves", "length_ang": 1.797, "bond_order": 0.92, "charge": -0.94, "hydrogen_bonds_accepted": 1}, {"atoms": "Ge2–F1", "group": "F", "length_ang": 1.742, "bond_order": 0.66, "charge": -0.53, "hydrogen_bonds_accepted": 1, "angle_from_the_leaving_atom": 112}, {"atoms": "Ge2–F3", "group": "F", "length_ang": 1.743, "bond_order": 0.65, "charge": -0.54, "hydrogen_bonds_accepted": 1, "angle_from_the_leaving_atom": 112}, {"atoms": "Ge2–F4", "group": "F", "length_ang": 1.74, "bond_order": 0.67, "charge": -0.54, "hydrogen_bonds_accepted": 0, "angle_from_the_leaving_atom": 120}]}, {"point": "saddle 1", "what": "Between the two ends of its descents, Ge2–O7 forms.", "unstable_mode_per_cm": "71i", "that_mode_mostly_changes": ["Ge2–O7"], "free_energy_at_25_C_kJ_per_mol": {"ωB97M-V": 37.1, "PBE0-D3(BJ)": 33.1, "r²SCAN-D4": 32.4, "LC-ωPBE-D3(BJ)": 39.0, "CCSD(T)": 39.0, "ωB97M-V in C-PCM": 40.6}, "energy_without_thermal_terms_by_ωB97M-V_kJ_per_mol": -25.5, "centre": "Ge2", "centre's_charge": 1.94, "centre's_neighbours": [{"atoms": "Ge2–N5", "group": "NH₂, which leaves", "length_ang": 1.796, "bond_order": 0.92, "charge": -0.94, "hydrogen_bonds_accepted": 1}, {"atoms": "Ge2–F1", "group": "F", "length_ang": 1.741, "bond_order": 0.65, "charge": -0.55, "hydrogen_bonds_accepted": 1, "angle_from_the_leaving_atom": 113}, {"atoms": "Ge2–F3", "group": "F", "length_ang": 1.743, "bond_order": 0.66, "charge": -0.55, "hydrogen_bonds_accepted": 0, "angle_from_the_leaving_atom": 119}, {"atoms": "Ge2–F4", "group": "F", "length_ang": 1.738, "bond_order": 0.67, "charge": -0.55, "hydrogen_bonds_accepted": 0, "angle_from_the_leaving_atom": 112}, {"atoms": "Ge2–O7", "group": "OH₂", "length_ang": 3.413, "bond_order": 0, "charge": -0.72, "hydrogen_bonds_accepted": 1, "angle_from_the_leaving_atom": 64}]}, {"point": "intermediate 1", "what": "an adduct", "molecules": "GeH₄NOF₃ + H₃O⁺ + 2 H₂O", "free_energy_at_25_C_kJ_per_mol": {"ωB97M-V": 15.2, "PBE0-D3(BJ)": 13.4, "r²SCAN-D4": 5.7, "LC-ωPBE-D3(BJ)": 17.9, "CCSD(T)": 28.6, "ωB97M-V in C-PCM": 25.7}, "energy_without_thermal_terms_by_ωB97M-V_kJ_per_mol": -63.0, "centre": "Ge2", "centre's_charge": 1.86, "centre's_neighbours": [{"atoms": "Ge2–N5", "group": "NH₂, which leaves", "length_ang": 1.835, "bond_order": 0.81, "charge": -0.93, "hydrogen_bonds_accepted": 1}, {"atoms": "Ge2–F1", "group": "F", "length_ang": 1.762, "bond_order": 0.63, "charge": -0.57, "hydrogen_bonds_accepted": 0, "angle_from_the_leaving_atom": 127}, {"atoms": "Ge2–F3", "group": "F", "length_ang": 1.774, "bond_order": 0.6, "charge": -0.56, "hydrogen_bonds_accepted": 1, "angle_from_the_leaving_atom": 119}, {"atoms": "Ge2–F4", "group": "F", "length_ang": 1.798, "bond_order": 0.57, "charge": -0.61, "hydrogen_bonds_accepted": 0, "angle_from_the_leaving_atom": 97}, {"atoms": "Ge2–O6", "group": "OH₂", "length_ang": 2.026, "bond_order": 0.4, "charge": -0.68, "hydrogen_bonds_accepted": 0, "angle_from_the_leaving_atom": 88}]}, {"point": "saddle 2", "what": "Between the two ends of its descents, H18 moves from O8 to N5.", "unstable_mode_per_cm": "807i", "that_mode_mostly_changes": ["N5–H18", "O8–H18"], "free_energy_at_25_C_kJ_per_mol": {"ωB97M-V": 8.2, "PBE0-D3(BJ)": 3.6, "r²SCAN-D4": -5.5, "LC-ωPBE-D3(BJ)": 8.2, "CCSD(T)": 23.2, "ωB97M-V in C-PCM": 16.8}, "energy_without_thermal_terms_by_ωB97M-V_kJ_per_mol": -60.4, "note": "By ωB97M-V, with the thermal terms, it lies under a neighbouring minimum, and so is no barrier from that side.", "centre": "Ge2", "centre's_charge": 1.89, "centre's_neighbours": [{"atoms": "Ge2–N5", "group": "NH₂, which leaves", "length_ang": 1.863, "bond_order": 0.74, "charge": -0.86, "hydrogen_bonds_accepted": 1}, {"atoms": "Ge2–F1", "group": "F", "length_ang": 1.758, "bond_order": 0.64, "charge": -0.56, "hydrogen_bonds_accepted": 0, "angle_from_the_leaving_atom": 125}, {"atoms": "Ge2–F3", "group": "F", "length_ang": 1.768, "bond_order": 0.61, "charge": -0.56, "hydrogen_bonds_accepted": 1, "angle_from_the_leaving_atom": 118}, {"atoms": "Ge2–F4", "group": "F", "length_ang": 1.794, "bond_order": 0.58, "charge": -0.6, "hydrogen_bonds_accepted": 0, "angle_from_the_leaving_atom": 96}, {"atoms": "Ge2–O6", "group": "OH₂", "length_ang": 2.001, "bond_order": 0.42, "charge": -0.68, "hydrogen_bonds_accepted": 0, "angle_from_the_leaving_atom": 88}], "other_changing_bonds": [{"atoms": "N5–H18", "length_ang": 1.325, "bond_order": 0.4}, {"atoms": "O8–H18", "length_ang": 1.193, "bond_order": 0.44}]}, {"point": "intermediate 2", "what": "an adduct", "molecules": "GeH₅NOF₃⁺ + 3 H₂O", "free_energy_at_25_C_kJ_per_mol": {"ωB97M-V": -23.9, "PBE0-D3(BJ)": -24.0, "r²SCAN-D4": -33.4, "LC-ωPBE-D3(BJ)": -25.0, "CCSD(T)": -9.5, "ωB97M-V in C-PCM": -21.0}, "energy_without_thermal_terms_by_ωB97M-V_kJ_per_mol": -91.2, "centre": "Ge2", "centre's_charge": 1.91, "centre's_neighbours": [{"atoms": "Ge2–N5", "group": "NH₃, which leaves", "length_ang": 1.927, "bond_order": 0.61, "charge": -0.76, "hydrogen_bonds_accepted": 0}, {"atoms": "Ge2–F1", "group": "F", "length_ang": 1.804, "bond_order": 0.55, "charge": -0.61, "hydrogen_bonds_accepted": 0, "angle_from_the_leaving_atom": 89}, {"atoms": "Ge2–F3", "group": "F", "length_ang": 1.8, "bond_order": 0.56, "charge": -0.61, "hydrogen_bonds_accepted": 0, "angle_from_the_leaving_atom": 92}, {"atoms": "Ge2–F4", "group": "F", "length_ang": 1.76, "bond_order": 0.65, "charge": -0.56, "hydrogen_bonds_accepted": 0, "angle_from_the_leaving_atom": 121}, {"atoms": "Ge2–O7", "group": "OH₂", "length_ang": 1.838, "bond_order": 0.61, "charge": -0.69, "hydrogen_bonds_accepted": 0, "angle_from_the_leaving_atom": 118}]}, {"point": "saddle 3", "what": "Between the two ends of its descents, Ge2–O6 forms.", "unstable_mode_per_cm": "108i", "that_mode_mostly_changes": ["Ge2–O6"], "free_energy_at_25_C_kJ_per_mol": {"ωB97M-V": -13.0, "PBE0-D3(BJ)": -9.3, "r²SCAN-D4": -18.9, "LC-ωPBE-D3(BJ)": -11.2, "CCSD(T)": 1.9, "ωB97M-V in C-PCM": -11.6}, "energy_without_thermal_terms_by_ωB97M-V_kJ_per_mol": -83.9, "centre": "Ge2", "centre's_charge": 1.89, "centre's_neighbours": [{"atoms": "Ge2–N5", "group": "NH₃, which leaves", "length_ang": 1.942, "bond_order": 0.59, "charge": -0.74, "hydrogen_bonds_accepted": 0}, {"atoms": "Ge2–F1", "group": "F", "length_ang": 1.794, "bond_order": 0.58, "charge": -0.6, "hydrogen_bonds_accepted": 0, "angle_from_the_leaving_atom": 89}, {"atoms": "Ge2–F3", "group": "F", "length_ang": 1.753, "bond_order": 0.64, "charge": -0.57, "hydrogen_bonds_accepted": 0, "angle_from_the_leaving_atom": 110}, {"atoms": "Ge2–F4", "group": "F", "length_ang": 1.761, "bond_order": 0.64, "charge": -0.56, "hydrogen_bonds_accepted": 0, "angle_from_the_leaving_atom": 136}, {"atoms": "Ge2–O6", "group": "OH₂", "length_ang": 3.078, "bond_order": 0.04, "charge": -0.79, "hydrogen_bonds_accepted": 1, "angle_from_the_leaving_atom": 62}, {"atoms": "Ge2–O9", "group": "OH₂", "length_ang": 1.913, "bond_order": 0.5, "charge": -0.7, "hydrogen_bonds_accepted": 0, "angle_from_the_leaving_atom": 91}], "other_imaginary_modes_counted_as_real_per_cm": ["49i"]}, {"point": "intermediate 3", "what": "an adduct", "molecules": "GeH₇NO₂F₃⁺ + 2 H₂O", "free_energy_at_25_C_kJ_per_mol": {"ωB97M-V": -67.2, "PBE0-D3(BJ)": -59.5, "r²SCAN-D4": -77.5, "LC-ωPBE-D3(BJ)": -64.1, "CCSD(T)": -44.2, "ωB97M-V in C-PCM": -67.9}, "energy_without_thermal_terms_by_ωB97M-V_kJ_per_mol": -149.7, "centre": "Ge2", "centre's_charge": 1.84, "centre's_neighbours": [{"atoms": "Ge2–N5", "group": "NH₃, which leaves", "length_ang": 1.988, "bond_order": 0.52, "charge": -0.74, "hydrogen_bonds_accepted": 0}, {"atoms": "Ge2–F1", "group": "F", "length_ang": 1.8, "bond_order": 0.56, "charge": -0.61, "hydrogen_bonds_accepted": 0, "angle_from_the_leaving_atom": 91}, {"atoms": "Ge2–F3", "group": "F", "length_ang": 1.803, "bond_order": 0.55, "charge": -0.61, "hydrogen_bonds_accepted": 0, "angle_from_the_leaving_atom": 91}, {"atoms": "Ge2–F4", "group": "F", "length_ang": 1.801, "bond_order": 0.55, "charge": -0.61, "hydrogen_bonds_accepted": 0, "angle_from_the_leaving_atom": 91}, {"atoms": "Ge2–O7", "group": "OH₂", "length_ang": 1.972, "bond_order": 0.44, "charge": -0.67, "hydrogen_bonds_accepted": 0, "angle_from_the_leaving_atom": 179}, {"atoms": "Ge2–O8", "group": "OH₂", "length_ang": 1.953, "bond_order": 0.45, "charge": -0.69, "hydrogen_bonds_accepted": 0, "angle_from_the_leaving_atom": 91}]}, {"point": "saddle 4", "what": "Between the two ends of its descents, Ge2–N5 breaks, H14 moves from O6 to N5 and H20 moves from O9 to O7.", "unstable_mode_per_cm": "201i", "that_mode_mostly_changes": ["N5–H14", "Ge2–N5"], "free_energy_at_25_C_kJ_per_mol": {"ωB97M-V": 34.0, "PBE0-D3(BJ)": 39.4, "r²SCAN-D4": 23.1, "LC-ωPBE-D3(BJ)": 40.4, "CCSD(T)": 55.4, "ωB97M-V in C-PCM": 43.8}, "energy_without_thermal_terms_by_ωB97M-V_kJ_per_mol": -41.3, "centre": "Ge2", "centre's_charge": 1.88, "centre's_neighbours": [{"atoms": "Ge2–N5", "group": "NH₃, which leaves", "length_ang": 2.884, "bond_order": 0.09, "charge": -0.84, "hydrogen_bonds_accepted": 1}, {"atoms": "Ge2–F1", "group": "F", "length_ang": 1.778, "bond_order": 0.59, "charge": -0.58, "hydrogen_bonds_accepted": 0, "angle_from_the_leaving_atom": 74}, {"atoms": "Ge2–F3", "group": "F", "length_ang": 1.783, "bond_order": 0.59, "charge": -0.59, "hydrogen_bonds_accepted": 0, "angle_from_the_leaving_atom": 76}, {"atoms": "Ge2–F4", "group": "F", "length_ang": 1.788, "bond_order": 0.6, "charge": -0.59, "hydrogen_bonds_accepted": 0, "angle_from_the_leaving_atom": 96}, {"atoms": "Ge2–O6", "group": "OH₂", "length_ang": 1.951, "bond_order": 0.46, "charge": -0.67, "hydrogen_bonds_accepted": 0, "angle_from_the_leaving_atom": 66}, {"atoms": "Ge2–O9", "group": "OH", "length_ang": 1.795, "bond_order": 0.69, "charge": -0.8, "hydrogen_bonds_accepted": 1, "angle_from_the_leaving_atom": 160}], "other_changing_bonds": [{"atoms": "N5–H14", "length_ang": 1.891, "bond_order": 0.09}, {"atoms": "O7–H20", "length_ang": 1.04, "bond_order": 0.62}, {"atoms": "O9–H20", "length_ang": 1.495, "bond_order": 0.2}], "other_imaginary_modes_counted_as_real_per_cm": ["17i"]}, {"point": "the products' complex", "molecules": "GeH₅O₃F₃ + NH₄⁺ + H₂O", "free_energy_at_25_C_kJ_per_mol": {"ωB97M-V": -65.7, "PBE0-D3(BJ)": -54.4, "r²SCAN-D4": -73.4, "LC-ωPBE-D3(BJ)": -60.7, "CCSD(T)": -42.8, "ωB97M-V in C-PCM": -67.4}, "energy_without_thermal_terms_by_ωB97M-V_kJ_per_mol": -149.0, "centre": "Ge2", "centre's_charge": 1.84, "centre's_neighbours": [{"atoms": "Ge2–N5", "group": "NH₄, which leaves", "length_ang": 3.948, "bond_order": 0, "charge": -0.61, "hydrogen_bonds_accepted": 0}, {"atoms": "Ge2–F1", "group": "F", "length_ang": 1.807, "bond_order": 0.55, "charge": -0.61, "hydrogen_bonds_accepted": 0}, {"atoms": "Ge2–F3", "group": "F", "length_ang": 1.802, "bond_order": 0.55, "charge": -0.61, "hydrogen_bonds_accepted": 0}, {"atoms": "Ge2–F4", "group": "F", "length_ang": 1.798, "bond_order": 0.56, "charge": -0.61, "hydrogen_bonds_accepted": 0}, {"atoms": "Ge2–O6", "group": "OH₂", "length_ang": 2.065, "bond_order": 0.35, "charge": -0.66, "hydrogen_bonds_accepted": 0}, {"atoms": "Ge2–O7", "group": "OH", "length_ang": 1.826, "bond_order": 0.66, "charge": -0.86, "hydrogen_bonds_accepted": 1}, {"atoms": "Ge2–O9", "group": "OH₂", "length_ang": 1.995, "bond_order": 0.41, "charge": -0.68, "hydrogen_bonds_accepted": 0}]}], "barrier": {"at_25_C_kJ_per_mol": {"ωB97M-V": 101.1, "PBE0-D3(BJ)": 98.9, "r²SCAN-D4": 100.6, "LC-ωPBE-D3(BJ)": 104.5, "CCSD(T)": 99.6, "ωB97M-V in C-PCM": 111.7}, "range_over_the_methods_kJ_per_mol": 12.8, "that_range_as_percent_of_ωB97M-V's_barrier": 13, "by_ωB97M-V_it_runs": "from intermediate 3 to saddle 4", "its_parts_by_ωB97M-V_kJ_per_mol": {"energy_in_a_vacuum": 154.3, "the_continuum": -46.0, "zero_point_energy": -5.9, "thermal_enthalpy": -0.5, "minus_T_times_entropy": -0.8}, "the_same_rise_by_the_structures'_B3LYP-D4_kJ_per_mol": 96.5}, "rates": [{"celsius": 25, "barrier_by_ωB97M-V_kJ_per_mol": 101.1, "log10_of_the_rate_per_second_with_1_mol_per_L_of_etchant": {"ωB97M-V": -4.9, "PBE0-D3(BJ)": -4.5, "r²SCAN-D4": -4.8, "LC-ωPBE-D3(BJ)": -5.5, "CCSD(T)": -4.7, "ωB97M-V in C-PCM": -6.8}}, {"celsius": 80, "barrier_by_ωB97M-V_kJ_per_mol": 101.2, "log10_of_the_rate_per_second_with_1_mol_per_L_of_etchant": {"ωB97M-V": -2.1, "PBE0-D3(BJ)": -1.8, "r²SCAN-D4": -2.0, "LC-ωPBE-D3(BJ)": -2.6, "CCSD(T)": -1.9, "ωB97M-V in C-PCM": -3.7}}, {"celsius": 160, "barrier_by_ωB97M-V_kJ_per_mol": 101.6, "log10_of_the_rate_per_second_with_1_mol_per_L_of_etchant": {"ωB97M-V": 0.7, "PBE0-D3(BJ)": 1.0, "r²SCAN-D4": 0.8, "LC-ωPBE-D3(BJ)": 0.3, "CCSD(T)": 0.9, "ωB97M-V in C-PCM": -0.6}}], "other_minima": [{"point": "intermediate 4", "what": "an adduct", "molecules": "GeH₆NO₂F₃ + H₃O⁺ + H₂O", "free_energy_at_25_C_kJ_per_mol": {"ωB97M-V": -55.3, "PBE0-D3(BJ)": -48.9, "r²SCAN-D4": -68.6, "LC-ωPBE-D3(BJ)": -52.2, "CCSD(T)": -31.3, "ωB97M-V in C-PCM": -53.6}, "energy_without_thermal_terms_by_ωB97M-V_kJ_per_mol": -133.1, "centre": "Ge2", "centre's_charge": 1.82, "centre's_neighbours": [{"atoms": "Ge2–N5", "group": "NH₃, which leaves", "length_ang": 2.001, "bond_order": 0.52, "charge": -0.73, "hydrogen_bonds_accepted": 0}, {"atoms": "Ge2–F1", "group": "F", "length_ang": 1.806, "bond_order": 0.54, "charge": -0.62, "hydrogen_bonds_accepted": 0, "angle_from_the_leaving_atom": 89}, {"atoms": "Ge2–F3", "group": "F", "length_ang": 1.824, "bond_order": 0.52, "charge": -0.59, "hydrogen_bonds_accepted": 1, "angle_from_the_leaving_atom": 88}, {"atoms": "Ge2–F4", "group": "F", "length_ang": 1.812, "bond_order": 0.54, "charge": -0.62, "hydrogen_bonds_accepted": 0, "angle_from_the_leaving_atom": 88}, {"atoms": "Ge2–O7", "group": "OH₂", "length_ang": 2.067, "bond_order": 0.35, "charge": -0.67, "hydrogen_bonds_accepted": 0, "angle_from_the_leaving_atom": 85}, {"atoms": "Ge2–O9", "group": "OH", "length_ang": 1.847, "bond_order": 0.62, "charge": -0.8, "hydrogen_bonds_accepted": 1, "angle_from_the_leaving_atom": 176}]}], "net_reaction": {"about": "That bond's reaction with the neutral reagent, between separate molecules in the continuum with no explicit water, each at 1 mol/L but for water, which is pure. Against eight measured equilibria, ωB97M-V's net reactions are 28 kJ/mol (109%) too favourable for the four in which HF replaces a borate's OH, and 6 (47%) off on average for the rest.", "smiles": "O + [NH2][Ge]([F])([F])[F] >> N + [OH][Ge]([F])([F])[F]", "free_energy_at_25_C_kJ_per_mol": {"ωB97M-V": -2.9, "PBE0-D3(BJ)": -1.3, "r²SCAN-D4": -6.4, "LC-ωPBE-D3(BJ)": -0.7, "CCSD(T)": -2.2, "ωB97M-V in C-PCM": -6.5}, "energy_without_thermal_terms_by_ωB97M-V_kJ_per_mol": 6.3}, "other_saddles_or_held_points": {"about": "These are the structures' own B3LYP-D4 energies, with no thermal terms, above the reactants' complex. None is on the paths above.", "list": [{"between": ["intermediate 4", "intermediate 3"], "is_a_saddle": true, "energy_kJ_per_mol": -82.9, "changing_bonds_ang": ["O–H 1.26", "O–H 1.16"]}, {"between": ["intermediate 3", "an adduct"], "is_a_saddle": true, "energy_kJ_per_mol": -57.7, "changing_bonds_ang": ["Ge–O 3.06", "O–H 1.04", "O–H 1.50"]}, {"between": ["intermediate 2", "an adduct"], "is_a_saddle": true, "energy_kJ_per_mol": -57.6, "changing_bonds_ang": ["O–H 1.28", "O–H 1.15"]}, {"between": ["the reactants' complex", "intermediate 2"], "is_a_saddle": false, "energy_kJ_per_mol": 7.9, "changing_bonds_ang": ["Ge–O 3.46"]}, {"between": ["the products' complex", "intermediate 4"], "is_a_saddle": true, "energy_kJ_per_mol": 11.9, "changing_bonds_ang": ["Ge–N 2.94", "N–H 1.91", "O–H 1.55", "O–H 1.02"]}, {"between": ["the reactants' complex", "an adduct"], "is_a_saddle": true, "energy_kJ_per_mol": 17.8, "changing_bonds_ang": ["Ge–O 3.34"]}, {"between": ["the products' complex", "an adduct"], "is_a_saddle": true, "energy_kJ_per_mol": 21.4, "changing_bonds_ang": ["Ge–N 2.94", "N–H 1.89"]}]}, "starts_in_the_search": 8728, "series": ["MF₃–NH₂, in which what changes is the element M", "GeF₃–NH₂ with each etchant"], "structures_ang": {"the separate cluster": ["N 0.252 -0.089 -1.194", "Ge 0.010 0.111 0.563", "F 0.091 1.783 1.042", "F 1.253 -0.697 1.476", "F -1.459 -0.434 1.341", "H 0.307 -1.072 -1.475", "H -0.455 0.397 -1.753"], "the reactants' complex": ["F 0.928 -1.122 -1.611", "Ge 1.016 0.601 -1.848", "F -0.640 1.120 -2.016", "F 1.632 0.763 -3.467", "N 1.835 1.428 -0.479", "O 0.453 -2.407 0.927", "O -2.750 -0.096 -0.448", "O 0.161 1.515 1.835", "O -1.252 -0.590 1.594", "H 2.036 2.410 -0.701", "H 2.715 0.959 -0.236", "H -0.682 0.262 1.728", "H 0.085 -3.303 0.866", "H 0.715 -2.175 0.018", "H -2.168 0.291 -1.126", "H -3.123 -0.894 -0.858", "H 0.723 1.507 2.625", "H 0.782 1.498 1.064", "H -1.859 -0.425 0.788", "H -0.607 -1.342 1.343"], "saddle 1": ["F 1.212 -0.519 -1.381", "Ge 0.977 1.186 -1.647", "F 0.054 1.210 -3.125", "F 2.551 1.766 -2.102", "N 0.336 2.031 -0.197", "O 0.690 -2.937 0.184", "O -2.028 0.089 -0.458", "O 0.953 0.558 2.155", "O -0.750 -1.190 1.412", "H -0.678 1.893 -0.126", "H 0.552 3.033 -0.219", "H 0.851 1.192 1.402", "H 0.999 -2.445 -0.596", "H 0.202 -3.698 -0.170", "H -2.120 -0.437 -1.269", "H -2.933 0.352 -0.224", "H 0.706 1.053 2.952", "H -0.072 -0.500 1.775", "H -0.210 -1.922 0.942", "H -1.290 -0.715 0.692"], "intermediate 1": ["F 2.620 -1.732 -1.403", "Ge 1.683 -0.535 -0.513", "F 0.924 0.671 -1.571", "F 3.116 0.525 -0.272", "N 1.174 -0.619 1.248", "O 0.115 -1.744 -0.943", "O -2.280 -0.826 -0.267", "O -1.038 0.823 1.391", "O -0.430 2.771 -0.152", "H 0.886 -1.562 1.521", "H 1.924 -0.309 1.871", "H 0.153 2.302 -0.779", "H -0.810 -1.408 -0.734", "H 0.099 -2.092 -1.852", "H -1.641 0.255 0.822", "H -2.786 -0.416 -0.988", "H -0.826 1.660 0.828", "H -0.145 0.284 1.421", "H 0.126 3.453 0.257", "H -2.866 -1.501 0.114"], "saddle 2": ["F 2.600 -1.772 -1.350", "Ge 1.643 -0.536 -0.546", "F 0.886 0.655 -1.610", "F 3.073 0.520 -0.302", "N 1.127 -0.563 1.244", "O 0.096 -1.748 -0.921", "O -2.274 -0.835 -0.320", "O -0.988 0.782 1.464", "O -0.430 2.802 -0.138", "H 0.902 -1.515 1.553", "H 1.869 -0.196 1.848", "H 0.130 2.328 -0.779", "H -0.841 -1.406 -0.732", "H 0.090 -2.148 -1.809", "H -1.617 0.250 0.912", "H -2.719 -0.368 -1.047", "H -0.814 1.618 0.927", "H 0.027 0.160 1.399", "H 0.140 3.493 0.235", "H -2.901 -1.518 -0.028"], "intermediate 2": ["F -0.788 -1.906 -0.971", "Ge -1.489 -0.279 -0.634", "F -2.129 1.373 -0.319", "F -2.793 -0.584 -1.776", "N -1.660 -0.762 1.223", "O 0.668 2.889 -0.912", "O 0.097 0.462 -1.197", "O 0.984 -0.982 2.024", "O 2.190 -0.854 -0.553", "H -2.166 -0.054 1.769", "H -2.146 -1.663 1.329", "H 1.481 -1.012 1.178", "H 0.476 3.213 -0.016", "H 0.157 3.465 -1.504", "H 0.952 -0.078 -1.009", "H 0.282 1.487 -1.060", "H -0.684 -0.875 1.622", "H 1.213 -1.806 2.482", "H 3.019 -0.353 -0.634", "H 2.335 -1.681 -1.042"], "saddle 3": ["F -1.859 -1.712 1.939", "Ge -0.441 -1.202 0.965", "F 0.744 -1.917 2.042", "F -0.970 -2.255 -0.344", "N -0.785 0.633 1.496", "O -2.147 0.533 -0.920", "O 2.782 0.918 0.629", "O 0.093 0.100 -2.574", "O 0.943 -0.631 -0.226", "H 0.071 1.203 1.521", "H -1.419 1.016 0.769", "H -1.247 0.685 2.412", "H -1.505 0.385 -1.646", "H -2.931 0.014 -1.151", "H 2.437 1.769 0.947", "H 3.242 0.532 1.393", "H 0.534 0.869 -2.969", "H 0.119 -0.594 -3.253", "H 0.665 -0.346 -1.159", "H 1.674 0.001 0.128"], "intermediate 3": ["F 0.219 -1.492 2.310", "Ge 0.603 -0.250 1.066", "F 0.849 1.042 2.300", "F 0.342 -1.386 -0.306", "N 2.535 -0.716 1.125", "O -2.583 -0.277 -1.198", "O -1.300 0.261 0.998", "O 0.946 1.113 -0.291", "O -0.467 1.057 -2.379", "H 2.687 -1.695 0.854", "H 2.919 -0.593 2.068", "H 3.088 -0.132 0.487", "H -2.699 -1.221 -1.394", "H -3.471 0.114 -1.256", "H -1.824 0.007 0.164", "H -1.818 -0.029 1.770", "H 0.378 1.084 -1.170", "H 0.920 2.022 0.056", "H -0.055 0.542 -3.091", "H -1.270 0.550 -2.113"], "saddle 4": ["F 1.220 -2.278 -0.910", "Ge -0.050 -1.379 -0.052", "F -0.584 -0.486 1.397", "F -0.577 -2.904 0.720", "N 2.353 -1.039 1.505", "O 0.982 0.205 -0.530", "O -2.365 1.234 -1.321", "O -0.374 2.472 -0.255", "O -1.331 -1.075 -1.272", "H 3.308 -1.158 1.158", "H 2.089 -1.946 1.902", "H 2.401 -0.390 2.295", "H 0.524 1.088 -0.376", "H 1.711 0.103 0.142", "H -3.163 1.270 -0.760", "H -1.642 1.810 -0.882", "H -0.502 2.783 0.658", "H -0.029 3.234 -0.752", "H -1.970 -1.804 -1.352", "H -2.002 0.260 -1.312"], "the products' complex": ["F -1.512 1.957 -2.204", "Ge -0.691 0.428 -1.701", "F 0.676 0.718 -2.839", "F -1.569 -0.618 -2.871", "N -0.539 -0.393 2.158", "O 0.535 1.491 -0.424", "O -1.787 0.144 -0.268", "O 2.016 -0.949 0.878", "O 0.335 -1.180 -1.116", "H -0.546 0.416 2.789", "H 0.437 -0.615 1.888", "H -0.959 -1.197 2.636", "H 1.139 2.111 -0.871", "H 0.070 1.995 0.267", "H -2.504 0.797 -0.255", "H -1.079 -0.169 1.283", "H 2.547 -1.742 1.057", "H 2.651 -0.217 0.810", "H -0.242 -1.912 -0.834", "H 1.023 -1.063 -0.383"], "intermediate 4": ["F -1.483 0.066 0.362", "Ge 0.058 0.854 -0.151", "F 0.409 -0.353 -1.473", "F 1.498 1.889 -0.524", "N -0.987 1.922 -1.482", "O -0.036 -2.992 -0.987", "O -0.446 2.342 1.193", "O 0.601 -2.509 1.409", "O 0.962 -0.062 1.174", "H -1.399 2.761 -1.061", "H -1.755 1.366 -1.876", "H 0.119 -2.088 -1.338", "H -0.882 2.027 2.005", "H 0.591 -3.568 -1.453", "H -0.392 2.225 -2.260", "H 0.305 2.895 1.478", "H 0.324 -2.801 0.446", "H -0.152 -2.674 2.004", "H 0.758 -1.457 1.350", "H 1.908 0.157 1.183"]}, "run_times": ["search by a learned potential (OrbMol-v2) plus a model of solvation, 2 runs (13 to 20 atoms): 310 to 1,055 s each on 16 vCPUs (AMD EPYC, Intel Xeon).", "convergence of saddles, with the descents to their ends, by B3LYP-D4 in C-PCM water, in PySCF, 11 runs (20 atoms): 148 to 470 s each on 8 vCPUs (AMD EPYC, Intel Xeon).", "relaxation of the lowest candidates by B3LYP-D4 in C-PCM water, in PySCF, 9 runs (20 atoms): 22 to 467 s each on 8 vCPUs (AMD EPYC, Intel Xeon).", "vibrations by B3LYP-D4 in C-PCM water, in PySCF, 11 runs (20 atoms): 247 to 460 s each on 16 vCPUs (AMD EPYC, Intel Xeon).", "def2-TZVPD single points in PySCF, in four functionals in SMD water, and in ωB97M-V also in C-PCM and a vacuum, 20 runs (3 to 20 atoms): 14 to 547 s each on 4 vCPUs (AMD EPYC, Intel Xeon).", "search by a learned potential (OrbMol-v2) plus a model of solvation, 4 runs (3 to 7 atoms): 10 to 112 s each on 4 vCPUs (AMD EPYC).", "relaxation of the lowest candidates by B3LYP-D4 in C-PCM water, in PySCF, 5 runs (3 to 13 atoms): 17 to 107 s each on 4 vCPUs (AMD EPYC, Intel Xeon).", "vibrations by B3LYP-D4 in C-PCM water, in PySCF, 5 runs (3 to 13 atoms): 7 to 149 s each on 4 vCPUs (AMD EPYC, Intel Xeon)."]}